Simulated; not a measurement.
{"formula": "Nb2CuZn", "space_group": "P4/mmm", "property": "plasma frequency and Fermi velocity", "method": {"name": "r²SCAN", "program": "The DFT code and BoltzTraP2 26.3.1", "known_error": "In our tests on 28 metals, its plasma frequencies missed the measured ones by 13% in the median and were mostly too high, most of all in the magnets Fe and FeSn, at 1.7 and 2.6 times the measured."}, "notes": ["BoltzTraP2 interpolated the bands from 315 irreducible k-points. The sums over the Fermi surface are at 300 K, without spin–orbit coupling. The plasma frequency is Drude's, unscreened. All electrons are taken to have one mean free path λ, which isn't calculated. Correlations that make electrons heavier are left out."], "structure": {"cell": {"a": 2.803, "c": 7.802}, "sites": [["Nb", "2g", 0, 0, 0.245], ["Cu", "1c", 0.5, 0.5, 0], ["Zn", "1d", 0.5, 0.5, 0.5]], "relaxed_in": "r²SCAN", "starting_structure": "a calculated one from the Alexandria database"}, "values": {"plasma_frequency_eV": 6.03, "rms_fermi_velocity_1e5_m_per_s": 6.08, "resistivity_times_mean_free_path_1e-16_ohm_m2": 8.72, "lowest_plasma_frequency_eV": 4.37, "highest_plasma_frequency_eV": 6.71, "resistivity_times_mean_free_path_along_best_axis_1e-16_ohm_m2": 6.95, "resistivity_times_mean_free_path_along_worst_axis_1e-16_ohm_m2": 17.7}, "ground_state": {"method": "r²SCAN", "program": "dft", "energy_above_hull_meV_per_atom": 84, "magnetic_order": "none"}, "notes_on_the_results": {"notes": ["The plasma frequency is 6.71 eV in the ab plane and 4.37 along c, with a root mean square of 6.03. On their own k-mesh, these sums have 0.58 states per eV and atom at the Fermi level.", "The resistivity times λ is 6.95 × 10⁻¹⁶ Ω m² in the ab plane and 17.7 along c, with a harmonic mean of 8.72."]}, "run_times": {"this_property": ["r²SCAN single point with band energies, 3 runs (4 atoms, 726 k-points): from 8 s (bands at 126 k-points) to 16 s (bands at 320 k-points) on 4 vCPUs (AMD EPYC), summing to 33 s.", "BoltzTraP2, band interpolation and Boltzmann transport, 2 runs (4 atoms, 4 bands): 11 s (315 irreducible k-points) and 12 s (126 irreducible k-points) on 4 vCPUs (AMD EPYC).", "Together these used 3.7 vCPU-minutes."]}}